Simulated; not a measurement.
{"formula": "Sc5Pd4Zn", "space_group": "P4/mmm", "property": "plasma frequency and Fermi velocity", "method": {"name": "r²SCAN", "program": "The DFT code and BoltzTraP2 26.3.1", "known_error": "In our tests on 28 metals, its plasma frequencies missed the measured ones by 13% in the median and were mostly too high, most of all in the magnets Fe and FeSn, at 1.7 and 2.6 times the measured."}, "notes": ["BoltzTraP2 interpolated the bands from 1890 irreducible k-points. The sums over the Fermi surface are at 300 K, without spin–orbit coupling. The plasma frequency is Drude's, unscreened. All electrons are taken to have one mean free path λ, which isn't calculated. Correlations that make electrons heavier are left out."], "values": {"plasma_frequency_eV": 5.42, "rms_fermi_velocity_1e5_m_per_s": 5.47, "resistivity_times_mean_free_path_1e-16_ohm_m2": 9.52, "lowest_plasma_frequency_eV": 4.77, "highest_plasma_frequency_eV": 5.72, "resistivity_times_mean_free_path_along_best_axis_1e-16_ohm_m2": 8.85, "resistivity_times_mean_free_path_along_worst_axis_1e-16_ohm_m2": 11.2}, "structure": {"cell": {"a": 3.319, "c": 16.311}, "sites": [["Sc", "1a", 0, 0, 0], ["Sc", "2g", 0, 0, 0.1992], ["Sc", "2g", 0, 0, 0.3979], ["Pd", "2h", 0.5, 0.5, 0.0997], ["Pd", "2h", 0.5, 0.5, 0.2996], ["Zn", "1d", 0.5, 0.5, 0.5]], "relaxed_in": "r²SCAN", "starting_structure": "a calculated one from the Alexandria database"}, "ground_state": {"method": "r²SCAN", "program": "dft", "energy_above_hull_meV_per_atom": 3, "magnetic_order": "none"}, "notes_on_the_results": {"notes": ["The plasma frequency is 5.72 eV in the ab plane and 4.77 along c, with a root mean square of 5.42. On their own k-mesh, these sums have 0.68 states per eV and atom at the Fermi level.", "The resistivity times λ is 8.85 × 10⁻¹⁶ Ω m² in the ab plane and 11.2 along c, with a harmonic mean of 9.52."]}, "run_times": {"this_property": ["r²SCAN single point with band energies (10 atoms, 288 k-points, bands at 56 k-points): 23 s on 4 vCPUs (AMD EPYC).", "r²SCAN single point with band energies, 9 runs (10 atoms, 288 k-points): from 10 s (bands at 304 k-points) to 27 s (bands at 320 k-points) on 16 vCPUs (AMD EPYC), summing to 3.0 min.", "BoltzTraP2, band interpolation and Boltzmann transport, 5 runs (10 atoms, 10 bands): from 6 s (56 irreducible k-points) to 29 s (1,890 irreducible k-points) on 4 vCPUs (AMD EPYC), summing to 63 s.", "Together these used 54 vCPU-minutes."]}}